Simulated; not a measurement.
{"step": "SiI3CH3* → CH3* + SiI3*", "face": "C49-TiSi₂(021)", "about": "Part of a network of reactions for the thermal atomic layer deposition of TiSi2 on itself. The slab was cut from the crystal at rev-vdW-DF2's lattice (a = 3.537, b = 13.585, c = 3.572 Å), and is 8.6 Å thick, with its lowest 56% of atoms held and Si outermost. In rev-vdW-DF2 it had the lowest surface energy, by only 0.1%, of 34 endings of 9 low-index faces that aren't polar, each in its smallest cell, at chemical potentials midway between those of the film's equilibria with its two neighbouring solids. In rev-vdW-DF2's tests of this slab with Cl, CO and an adatom, a finer k-mesh than the energies' moved an energy of adsorption by up to 0.010 eV (0.7%), a wider cell (where the site was the same) by 0.01 eV (0.8%), and more held layers by 0.04 eV (3.3%), where the percentages are of those energies' mean size. By rev-vdW-DF2's static energies this ending would take up more Si even at the film's Si-poor limit, so a lone fragment here binds to a face that would probably be partly covered. The solid TiSi2 of a cycle's reactions is the usual form, against which this one's static energy is -0.015 eV an atom in rev-vdW-DF2. The film is taken to be this form of the crystal, though it may grow in another, or be amorphous.", "method": "Plane-wave PAW DFT in our DFT code. rev-vdW-DF2 made the structures and vibrations, from starts that learned potentials proposed, and r²SCAN+rVV10, optB88-vdW and RPBE are single points on those structures. optB88-vdW is close kin to rev-vdW-DF2, so their agreement shows little, and RPBE has no dispersion, so it binds large fragments too weakly. A star marks what is adsorbed. Each fragment is alone in its cell on a clean face, where a film that grows is crowded and rough. Energies are electronic, with no zero-point energy unless they say so. The slab is Ti30Si60, with its lowest 50 atoms held, in a cell of 1.36 nm² by 27.5 Å, with a dipole correction. Its k-mesh is 2×2 shifted for structures and 3×3 for energies, which are extrapolated from a Gaussian smearing of 0.2 eV. Each energy had a search for lower electronic states. rev-vdW-DF2's also tested for a magnet, and the other methods have spin only where it found one. Wavenumbers are with the slab held still, so by the reduced mass the stretch of a bond to one of its atoms is too low, by up to about half where that atom is much the lighter. Reactants and products are each at their lowest found, and apart, from runs that aren't among those timed here. For a metal complex that any cycle doses, a whole silane, H2, O2, O3 and N2O, that is only among the forms in which it lands from the gas. Free molecules and solids were relaxed in rev-vdW-DF2 too, in cells and meshes of their own, and each method has one cutoff for them and the slab. Atoms count as bonded within 1.22 times the sum of their covalent radii plus 0.1 Å, and hollows of different stacking aren't told apart.", "search": "The learned potential PET-MAD began 36 scans and 80 guesses with the bonds half made, and refined the lowest. Another learned potential climbed from 32 copies of the lowest tops. DFT tried 5 of the lowest paths, and a lower one may exist. Moves between sites and conformers are taken to be faster than the step. One calculator jumped between all these structures, which is the likely cause of any warning on its trajectory's energy.", "known_errors": ["Against 15 barriers of small molecules on Ru, Rh, Ir and NiAl, derived from measurements (three are those of functionals that match molecular beams, one of them RPBE), the mean absolute error was 0.41 eV (46% of the mean size) in rev-vdW-DF2, 0.50 (55%) in r²SCAN+rVV10, 0.35 (39%) in optB88-vdW and 0.16 (18%) in RPBE. On average rev-vdW-DF2 put the 7 from the gas 0.56 eV (77%) too low, the 5 splittings on the surface 0.29 eV (31%) too low and the 3 recombinations 0.28 eV (22%) too high. In rev-vdW-DF2, 29 differences between them of over 0.2 eV (0.87 on average) were 58% off, and 86% had the right sign. So rev-vdW-DF2 missed our pass mark (0.2 eV and 25%, with differences under 50% off and 85% right in sign). RPBE met it. Trends between faces are barely tested. No measured case had a halogen, a precursor or a large ligand, or was on Mo or a silicide.", "A random 162 steps were searched again on PET-MAD alone, about three times as hard and from another seed. In rev-vdW-DF2 its top was over 0.1 eV lower (about 14% of a typical barrier) in 24, and that much higher in 11. Only 10 of the lower ones were converged saddles that lead to the products, and those were at most 0.5 eV lower.", "As a test of the program alone, VASP made r²SCAN+rVV10 single points on the same structures for 1099 steps of smaller fragments without spin. Its barriers differed from our DFT code's by a mean 0.004 eV (0.6% of their mean size), and by at most 0.03."], "outcome": "On the lowest proposed path DFT couldn't converge this step's saddle, so the barrier is only an estimate, which may be too high or too low. The top is no stationary point: DFT relaxed it with its reacting coordinates held where PET-MAD's path was highest, and with springs on any other bond within the adsorbate that was about to part. Its distances from the slab were held too, as a first relaxation slid away from that point or was otherwise unsound. ", "reaction_energy_eV": {"rev-vdW-DF2": -1.27, "r²SCAN+rVV10": -1.32, "optB88-vdW": -1.08, "RPBE": -0.34, "range": "0.98 eV, 98% of their mean size (0.24 eV without RPBE)", "signs": "agree"}, "in_rev-vdW-DF2": {"apart": {"SiI3CH3*": "I to 1 Si and 1 Ti", "CH3*": "C to 1 Si; H to 1 Ti", "SiI3*": "I to 1 Si and 1 Ti; Si to 1 Si and 1 Ti; I to 1 Si and 2 Ti"}, "at_the_top": {"bonds_to_the_slab_Å": {"Si5–Si(s)": [2.35], "I6–Si(s)": [2.73], "I6–Ti(s)": [2.91], "I8–Si(s)": [2.8]}, "own_bonds_Å": {"C1–H2": 1.1, "C1–H3": 1.1, "C1–H4": 1.1, "C1–Si5": 2.35, "Si5–I6": 3.01, "Si5–I7": 2.52, "Si5–I8": 2.74}, "bader_charge_e": -0.64, "bader_charges_e": {"C1": -0.39, "H2": 0.04, "H3": 0.04, "H4": 0.04, "Si5": 0.74, "I6": -0.37, "I7": -0.41, "I8": -0.33}, "work_function_eV": {"clean": 4.95, "with_it": 4.79}, "d_band_centre_of_the_bonded_atoms_when_clean_eV": 1.01, "largest_move_of_a_slab_atom_Å": 0.27, "wavenumbers_cm-1": "168i 19i 24 27 45 52 61 65 77 96 146 195 209 255 303 362 580 686 1071 1345 1410 2915 2998 3072", "structure_Å": "C1 0.00 0.00 2.53; H2 0.21 0.03 3.61; H3 0.26 0.97 2.09; H4 -1.03 -0.33 2.38; Si5 1.61 -1.67 2.15; I6 -0.77 -3.44 1.66; I7 2.08 -2.82 4.33; I8 3.60 0.21 2.31; Si(s) 2.26 -2.48 0.04; Ti(s) -0.19 -2.57 -1.05; Si(s) -2.00 -4.61 -0.48; Si(s) 4.45 0.08 -0.36"}}, "notes": ["SiI3CH3* is taken as it lands from the gas, with no full bond from its Si to the slab. A form with one may be much lower, and may be the one in which it lands on another face.", "In RPBE the reactant lies above the free molecule at this structure, so that method's rates here mean little."], "notes_on_the_results": {"doubts": ["SiI3* moves an atom of the slab by 1.19 Å, so it doesn't simply lie on the face as that was cut."]}, "run_times": ["a search for a fragment's poses with the learned potential PET-MAD (98 atoms): 393 s on 16 vCPUs (AMD EPYC).", "a search for a step's saddles with the learned potential PET-MAD (98 atoms): 3,766 s on 16 vCPUs (Intel Xeon).", "rev-vdW-DF2 search for a saddle and its ends in our DFT code, with the learned potential PET-MAD choosing the steps, 3 runs (98 atoms): 579 to 3,931 s each on 16 vCPUs (AMD EPYC, Intel Xeon).", "rev-vdW-DF2 relaxation of a slab in our DFT code (90 atoms): 52 s on 16 vCPUs (Intel Xeon).", "rev-vdW-DF2 single point on a slab in our DFT code, with a search for lower electronic states, 3 runs (90 to 98 atoms): 22 to 345 s each on 16 vCPUs (AMD EPYC).", "r²SCAN+rVV10 single point on a slab in our DFT code, with a search for lower electronic states, 2 runs (90 to 98 atoms): 124 to 248 s each on 16 vCPUs (AMD EPYC).", "optB88-vdW single point on a slab in our DFT code, with a search for lower electronic states, 2 runs (90 to 98 atoms): 68 to 112 s each on 16 vCPUs (Intel Xeon).", "RPBE single point on a slab in our DFT code, with a search for lower electronic states, 2 runs (90 to 98 atoms): 38 to 59 s each on 16 vCPUs (AMD EPYC, Intel Xeon).", "searches for saddles and their ends with a learned potential, and not DFT (98 atoms): 28 s on one shared H100.", "rev-vdW-DF2 relaxation of a held top in our DFT code, with the learned potential PET-MAD choosing the steps (98 atoms): 76 s on 16 vCPUs (AMD EPYC).", "rev-vdW-DF2 force constants of an adsorbate by finite differences in our DFT code, 2 runs (98 atoms): 716 to 1,270 s each on 16 vCPUs (Intel Xeon)."]}